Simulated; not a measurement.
{"formula": "CePuAs2", "space_group": "P4/mmm", "property": "plasma frequency and Fermi velocity", "method": {"name": "r²SCAN+rVV10", "program": "The DFT code and BoltzTraP2 26.3.1", "known_error": "In our tests on 28 metals, its plasma frequencies missed the measured ones by 13% in the median and were mostly too high, most of all in the magnets Fe and FeSn, at 1.7 and 2.6 times the measured."}, "notes": ["BoltzTraP2 interpolated the bands from 5590 irreducible k-points. The sums over the Fermi surface are at 300 K, without spin–orbit coupling, averaged over magnetic domains. The plasma frequency is Drude's, unscreened. All electrons are taken to have one mean free path λ, which isn't calculated. Correlations that make electrons heavier are left out.", "In reality an actinide's 5f bands are much changed by spin–orbit coupling and by correlation, which are left out, so these figures are only a rough guide wherever those bands reach the Fermi level.", "These are the figures of the magnetic order that is given, and can change much with that order.", "Where Ce's 4f states lie at the Fermi level, their correlation can make the real velocity and plasma frequency far lower.", "The remaining notes are on the crystal's structure and ground state.", "r²SCAN leaves the 4f electron of trivalent Ce at the Fermi level, which can make an insulator a metal. A partly filled 4f shell has several states in r²SCAN, and a calculation can end in one that is up to 0.1 eV per atom above the lowest.", "A partly filled 5f shell has several states in r²SCAN, and a calculation can end in one that is up to 0.1 eV per atom above the lowest, with another gap and another ranking of the magnetic orders. In our tests, r²SCAN's volumes for metals with moments on plutonium ran from 6% too small to 10% too large.", "The ground state's moments on plutonium are the spins alone, without the orbital moments that spin–orbit coupling brings. The real moments on plutonium, and their order, may be quite different, and in many such metals they vanish.", "DFT can miss strong correlation in the 5f bands of plutonium, so the real states at the Fermi level may be quite different.", "r²SCAN+rVV10 can give a metal moments that are too large, or that the real one lacks, and can choose the wrong order."], "caution": "The crystal's structure or ground state is in some doubt; see the notes after the results.", "structure": {"cell": {"a": 4.239, "c": 5.983}, "sites": [["Ce", "1a", 0, 0, 0], ["Pu", "1d", 0.5, 0.5, 0.5], ["As", "1b", 0, 0, 0.5], ["As", "1c", 0.5, 0.5, 0]], "relaxed_in": "r²SCAN+rVV10", "starting_structure": "a calculated one, made by putting other elements into a structure from the Materials Project or the Crystallography Open Database and relaxing it with the learned potential PET-OMat"}, "values": {"plasma_frequency_eV": 1.25, "rms_fermi_velocity_1e5_m_per_s": 1.36, "resistivity_times_mean_free_path_1e-16_ohm_m2": 76.7, "lowest_plasma_frequency_eV": 1.19, "highest_plasma_frequency_eV": 1.36, "resistivity_times_mean_free_path_along_best_axis_1e-16_ohm_m2": 74.4, "resistivity_times_mean_free_path_along_worst_axis_1e-16_ohm_m2": 77.8}, "ground_state": {"method": "r²SCAN+rVV10", "program": "dft", "energy_above_hull_meV_per_atom": 12, "magnetic_order": "antiferromagnetic"}, "notes_on_the_results": {"notes": ["The plasma frequency is 1.19 eV in the ab plane and 1.36 along c, with a root mean square of 1.25. On their own k-mesh, these sums have 0.86 states per eV and atom at the Fermi level.", "The resistivity times λ is 77.8 × 10⁻¹⁶ Ω m² in the ab plane and 74.4 along c, with a harmonic mean of 76.7.", "The remaining notes are on the crystal's structure and ground state.", "Another structure of this formula, one from Alexandria in space group R-3m, lies 7 meV per atom below the crystal."]}, "run_times": {"this_property": ["r²SCAN+rVV10 single point with band energies, 30 runs (8 atoms, 420 k-points, spin-polarised): from 5.9 min (bands at 320 k-points) to 32 min (bands at 799 k-points) on 16 vCPUs (Intel Xeon), summing to 5.1 h.", "BoltzTraP2, band interpolation and Boltzmann transport, 4 runs (8 atoms, 12 bands): from 3 s (100 irreducible k-points) to 28 s (2,006 irreducible k-points) on 4 vCPUs (AMD EPYC), summing to 42 s.", "BoltzTraP2, band interpolation and Boltzmann transport (8 atoms, 12 bands, 5,590 irreducible k-points): 73 s on 32 vCPUs (AMD EPYC).", "Together these used 83 vCPU-hours."]}}